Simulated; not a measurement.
{"formula": "Sr3Fe2IrO9", "space_group": "P-3m1", "property": "band gap and magnetic moments under pressure", "method": {"name": "r²SCAN+U (U = 2.5 eV on Fe), from cells of slightly less and more volume with the shape and atoms relaxed, at 0 K", "program": "dft", "known_error": "In our tests of r²SCAN on nine mostly stiff crystals without moments, the gap's dE/d ln V was on average 1.0 eV from the measured one and its dE/dP 7 meV per GPa, though a soft crystal's error per GPa can be many times that, and those tests say nothing of a magnet's slopes."}, "notes": ["The slopes leave out spin–orbit coupling, which can change them.", "The remaining notes are on the crystal's structure and ground state.", "The magnetic orders were compared without spin–orbit coupling, which is strong on Ir, and can change which is lowest.", "r²SCAN+U can choose the wrong magnetic order, or give one to a crystal that really has none."], "caution": "Some of these results are doubtful; see the notes after them.", "values": {"gap_slope_with_pressure_meV_per_GPa": -7.6, "gap_slope_with_log_volume_eV": 1.2, "least_direct_gap_slope_with_log_volume_eV": 0.93, "log_moment_slope_with_log_volume": 0.05, "hydrostatic_bulk_modulus_GPa": 157}, "structure": {"cell": {"a": 5.574, "c": 6.841}, "sites": [["Sr", "1a", 0, 0, 0], ["Sr", "2d", "1/3", "2/3", 0.3279], ["Fe", "2d", "1/3", "2/3", 0.8506], ["Ir", "1b", 0, 0, 0.5], ["O", "3e", 0.5, 0, 0], ["O", "6i", 0.1634, 0.8366, 0.6612]], "relaxed_in": "r²SCAN+U (U = 2.5 eV on Fe)", "starting_structure": "a calculated one from the Alexandria database"}, "ground_state": {"method": "r²SCAN+U", "program": "dft", "energy_above_hull_meV_per_atom": 0, "band_gap_eV": 0.63, "band_gap_with_spin_orbit_eV": 0.6, "magnetic_order": "antiferromagnetic"}, "notes_on_the_results": {"notes": ["With 2% less and more volume (steps of 0.02 in ln V), and the shape and atoms relaxed, in the same magnetic order, the pressure changes by +3.30 and −2.99 GPa, which is a bulk modulus of 157 GPa. Each 1% of volume changes a by 0.33% and c by 0.34%.", "The r²SCAN+U gap changes by −24 meV when squeezed and by +24 meV when stretched, so dE/d ln V is 1.20 eV and dE/dP is −7.6 meV per GPa.", "The least direct gap changes by −19 meV when squeezed and by +19 meV when stretched, so its dE/d ln V is 0.93 eV and its dE/dP is −5.9 meV per GPa.", "The integral of the spin density's size, which is 0.80 μB per atom, changes by −0.11% when squeezed and by +0.09% when stretched, so d ln m/d ln V is 0.05.", "A slope of under 1 eV in the volume is within the method's error, so even its sign is unsure.", "The remaining notes are on the crystal's structure and ground state.", "The crystal has moments on Ir, which has no U, and in our tests on such compounds the gap in r²SCAN+U was typically a third of HSE06's."]}, "run_times": {"this_property": ["r²SCAN+U relaxation in a fixed cell, 5 runs (30 atoms, 144 k-points, spin-polarised): from 23 s (3 steps) to 45 s (5 steps) on 16 vCPUs (AMD EPYC), summing to 2.5 min.", "r²SCAN+U single point with band energies, 3 runs (30 atoms, 144 k-points, spin-polarised): from 25 s to 32 s (both of those: bands at 37 k-points) on 16 vCPUs (AMD EPYC), summing to 84 s.", "Together these used 63 vCPU-minutes."]}}